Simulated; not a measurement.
{"formula": "La4Mg3Co2", "space_group": "P2/m", "property": "electric field gradients and quadrupole couplings", "method": {"name": "r²SCAN", "program": "dft", "known_error": "In our tests on 74 crystals, none a known magnet or with a U, 83 quadrupole couplings lay typically 10% from the measured ones, but small ones can be far off, and in four salts with nearly degenerate d orbitals Fe's Mössbauer splittings were mostly 1.6 to 3 times too large."}, "notes": ["The gradients are for atoms at rest. Vzz is the tensor's principal value of largest size. A coupling is the size of eQVzz/h, for the isotope's tabulated quadrupole moment Q (Stone, IAEA, INDC(NDS)-0833, 2021). A site's number counts its element's sites in the structure's order.", "The gradients are those of the magnetic state, whose order, uneven filling of the orbitals or slight distortion can give a site a gradient or an asymmetry that the structure's symmetry forbids. Where it makes a site's atoms differ, the largest is given. An NQR line leaves out the hyperfine field of that order, which would split it.", "The remaining notes are on the crystal's structure and ground state.", "r²SCAN puts the magnetic metals Cr, Fe and Co too low in energy beside many of their compounds, so one that has been made can seem unstable, most of all where that element is among its competing phases.", "r²SCAN can give a metal moments that are too large, or that the real one lacks, and can choose the wrong order."], "caution": "Some of these results are doubtful; see the notes after them.", "structure": {"cell": {"a": 7.987, "b": 3.795, "c": 8.663, "beta": 110.04}, "sites": [["La", "2m", 0.0961, 0, 0.7192], ["La", "2m", 0.3952, 0, 0.1815], ["Mg", "1b", 0, 0.5, 0], ["Mg", "2n", 0.2998, 0.5, 0.4979], ["Co", "2n", 0.3527, 0.5, 0.902]], "relaxed_in": "r²SCAN", "starting_structure": "a calculated one, made by putting other elements into a structure from the Materials Project or the Crystallography Open Database and relaxing it with the learned potential PET-OMat"}, "values": {"sites": {"La1": {"Vzz_1e21_V_per_m2": 6.21, "asymmetry": 0.6, "isotope": "139La", "quadrupole_coupling_size_MHz": 30.9, "highest_NQR_line_MHz": 6.38}, "La2": {"Vzz_1e21_V_per_m2": -3.2, "asymmetry": 0.57, "isotope": "139La", "quadrupole_coupling_size_MHz": 15.9, "highest_NQR_line_MHz": 3.3}, "Mg1": {"Vzz_1e21_V_per_m2": -1.02, "asymmetry": 0.62, "isotope": "25Mg", "quadrupole_coupling_size_MHz": 4.92, "highest_NQR_line_MHz": 1.39}, "Mg2": {"Vzz_1e21_V_per_m2": 0.42, "asymmetry": 0.7, "isotope": "25Mg", "quadrupole_coupling_size_MHz": 2.0, "highest_NQR_line_MHz": 0.556}, "Co": {"Vzz_1e21_V_per_m2": 3.91, "asymmetry": 0.11, "Vzz_axis": "along b", "isotope": "59Co", "quadrupole_coupling_size_MHz": 39.7, "highest_NQR_line_MHz": 8.49}}}, "ground_state": {"method": "r²SCAN", "program": "dft", "energy_above_hull_meV_per_atom": 55, "magnetic_order": "antiferromagnetic", "kind_of_order_is_decided_in_this_method": false}, "notes_on_the_results": {"notes": ["By Löwdin's projections, Co's d orbitals hold 7.86 electrons, and dxy + dx²−y² − (dxz + dyz)/2 − dz² is 0.00, with z along the axis of Vzz. These counts move charge from anions to cations, so they compare only between sites with like neighbours, and to about 0.03 electron. A positive imbalance makes Vzz more positive, but uneven p orbitals, which aren't counted, often outweigh it.", "At La1, La2, Mg1 and Mg2, a coarser mesh of k-points may change the gradient by up to a quarter, or by 0.04 × 10²¹ V/m² where it is small.", "The remaining notes are on the crystal's structure and ground state.", "The magnetic order is undecided, since the lowest states are too close to rank with confidence."]}, "run_times": {"this_property": ["r²SCAN single point with electric field gradients, 2 runs (18 atoms, spin-polarised): 71 s (192 k-points) and 2.0 min (378 k-points) on 16 vCPUs (AMD EPYC).", "r²SCAN single point (18 atoms, 192 k-points, spin-polarised): 91 s on 16 vCPUs (AMD EPYC).", "Together these used 75 vCPU-minutes."]}}